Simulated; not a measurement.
{"fragment": "CH3C", "formula": "C2H3", "face": "γ-TiAl(110)", "about": "Part of a network of reactions for the thermal atomic layer deposition of TiAl on itself. The slab was cut from the crystal at rev-vdW-DF2's lattice (a = 2.808, c = 4.064 Å), and is 8.4 Å thick, with its lowest 57% of atoms held and Al outermost. Its indices are those of the usual four-atom cell, whose a is √2 times that one. In rev-vdW-DF2 it had the lowest surface energy, by only 1 to 3%, of 8 endings of 5 low-index faces that aren't polar, each in its smallest cell, at chemical potentials midway between those of the film's equilibria with its two neighbouring solids. In rev-vdW-DF2's tests of this slab with Cl, CO and an adatom, a finer k-mesh than the energies' moved an energy of adsorption by up to 0.02 eV (1.3%), a wider cell (where the site was the same) by 0.02 eV (1.4%), and more held layers by 0.09 eV (6.0%), where the percentages are of those energies' mean size. The film is taken to be this form of the crystal, though it may grow in another, or be amorphous. The clean slab has no moment in rev-vdW-DF2, but r²SCAN+rVV10 has a magnetic state that is 5 meV an atom lower, which isn't used.", "method": "Plane-wave PAW DFT. rev-vdW-DF2 made the structures and vibrations, from starts that learned potentials proposed, and r²SCAN+rVV10, optB88-vdW and RPBE are single points on those structures. optB88-vdW is close kin to rev-vdW-DF2, so their agreement shows little, and RPBE has no dispersion, so it binds large fragments too weakly. A star marks what is adsorbed. Each fragment is alone in its cell on a clean face, where a film that grows is crowded and rough. Energies are electronic, with no zero-point energy unless they say so. The slab is Al48Ti36, with its lowest 48 atoms held, in a cell of 1.37 nm² by 25 Å, with a dipole correction. Its k-mesh is 2×2 shifted for structures and 3×3 for energies, which are extrapolated from a Gaussian smearing of 0.2 eV. Each energy had a search for lower electronic states. rev-vdW-DF2's also tested for a magnet, and the other methods have spin only where it found one. Free molecules and solids were relaxed in rev-vdW-DF2 too, in cells and meshes of their own, and each method has one cutoff for them and the slab. Atoms count as bonded within 1.22 times the sum of their covalent radii plus 0.1 Å, and hollows of different stacking aren't told apart. Wavenumbers are with the slab held still, so by the reduced mass the stretch of a bond to one of its atoms is too low, by up to about half where that atom is much the lighter.", "search": "The learned potential PET-MAD relaxed 40 starts, which were made by docking it at random sites. It then tried 16 changes to the lowest. Another learned potential relaxed 96 more starts. DFT relaxed 2 of the proposed structures.", "known_errors": ["Against 9 binding energies of H, O and small molecules on Ru, Rh and Ir, derived from measurements, the mean absolute error was 0.33 eV (29% of the mean size) in rev-vdW-DF2, 0.49 (43%) in r²SCAN+rVV10, 0.33 (29%) in optB88-vdW and 0.29 (25%) in RPBE. In rev-vdW-DF2, all of them were too strong. RPBE's error is mostly that of NH₃ and two alkanes, which it binds too weakly or not at all. In rev-vdW-DF2, 7 differences between them of over 0.2 eV (0.61 on average) were 25% off, and 100% had the right sign. So rev-vdW-DF2 missed our pass mark (0.2 eV and 25%, with differences under 50% off and 85% right in sign). Trends between faces are barely tested. No measured case had a halogen, a precursor or a large ligand, or was on Mo or a compound.", "A random 75 early fragments were searched again, about three times as hard and from another seed. In rev-vdW-DF2 that found a state over 0.1 eV lower (3% of a mean formation energy) in 6 of them, by at most 0.8 eV. The larger ones among them had had about 50 to 65 starts on PET-MAD, where later ones have 112."], "formation_energy_eV": {"reaction": "2 CH4(g) → CH3C* + 2.5 H2(g)", "rev-vdW-DF2": 1.45, "r²SCAN+rVV10": 1.62, "optB88-vdW": 1.43, "RPBE": 2.18, "range": "0.75 eV, 45% of their mean size (0.19 eV without RPBE)", "signs": "agree"}, "in_rev-vdW-DF2": {"bonded": "C to 2 Al and 2 Ti", "bonds_to_the_slab_Å": {"C1–Ti(s)": [2.08, 2.2], "C1–Al(s)": [2.11, 2.11]}, "own_bonds_Å": {"C1–C2": 1.54, "C2–H3": 1.11, "C2–H4": 1.11, "C2–H5": 1.1}, "bader_charge_e": -1.78, "bader_charges_e": {"C1": -1.74, "C2": -0.01, "H3": -0.02, "H4": -0.01, "H5": 0.0}, "work_function_eV": {"clean": 4.29, "with_it": 4.13}, "d_band_centre_of_the_bonded_atoms_when_clean_eV": 1.13, "largest_move_of_a_slab_atom_Å": 0.09, "wavenumbers_cm-1": "46 127 179 216 329 485 972 984 985 1345 1406 1410 2840 2872 2944", "structure_Å": "C1 0.00 0.00 0.39; C2 -0.01 0.11 1.93; H3 -0.91 -0.34 2.38; H4 0.84 -0.44 2.39; H5 0.05 1.16 2.28; Ti(s) 0.00 -1.31 -1.23; Ti(s) 0.00 1.45 -1.27; Al(s) 2.08 0.06 0.02; Al(s) -2.07 0.07 0.02"}, "run_times": ["a search for a fragment's poses with the learned potential PET-MAD (89 atoms): 151 s on 16 vCPUs (AMD EPYC).", "relaxations with a learned potential, and not DFT (89 atoms): 14 s on one shared H100.", "rev-vdW-DF2 relaxation of a slab, 3 runs (84 to 89 atoms): 24 to 899 s each on 16 vCPUs (AMD EPYC, Intel Xeon).", "rev-vdW-DF2 single point on a slab, with a search for lower electronic states, 3 runs (84 to 89 atoms): 22 to 426 s each on 16 vCPUs (AMD EPYC).", "r²SCAN+rVV10 single point on a slab, with a search for lower electronic states, 2 runs (84 to 89 atoms): 85 to 111 s each on 16 vCPUs (AMD EPYC).", "optB88-vdW single point on a slab, with a search for lower electronic states, 2 runs (84 to 89 atoms): 35 to 42 s each on 16 vCPUs (AMD EPYC).", "RPBE single point on a slab, with a search for lower electronic states, 2 runs (84 to 89 atoms): 26 to 98 s each on 16 vCPUs (AMD EPYC, Intel Xeon).", "rev-vdW-DF2 force constants of an adsorbate by finite differences in the DFT code (89 atoms): 462 s on 16 vCPUs (AMD EPYC)."]}